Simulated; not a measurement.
{"formula": "TbMgNi", "space_group": "Cmcm", "property": "optical response and colour of a metal", "method": {"name": "r²SCAN", "program": "our DFT code", "known_error": "In our tests on 21 metals, its reflectance near 633 nm missed the measured one by 4 percentage points in the median, but by 19 to 28 in copper, TiN and AuAl₂, and in an earlier test by 38 in VN."}, "notes": ["The spectrum is that of independent particles, without local fields or spin–orbit coupling. The free electrons' damping isn't calculated, but taken as 0.1 eV. The transitions between bands are smeared by 0.1 eV, and their lifetimes, which would smooth peaks and dips, are left out.", "A reflectance is a flat surface's at normal incidence, and the colour is that of its mirror reflection in daylight. They and ε are means over polarisations. The film is free-standing and has that mean ε, and the sunlight is AM1.5G. The sphere is far smaller than the wavelength, and a value for a range is a mean over photon energy.", "The 4f electrons of Tb are held in the core, so every transition from or to them is missing.", "The lowest plasmon is taken as the first energy at which ε₁ rises through zero with an ε₂ under 2, or under 5 if that zero is sharp. The strongest peak of energy loss can lie far higher. Over 8 eV ε₁ often grazes zero, so the plasmon can be many eV wide, and another zero could have counted. Its energy hasn't been tested against measurement.", "The remaining notes are on the crystal's structure and ground state.", "Tb is calculated as trivalent, with its 4f electrons held in the core, so their moment and levels are left out. Its PAW file is pslibrary's, regenerated with an added f projector that was set by agreement with VASP."], "caution": "The crystal's structure or ground state is in some doubt; see the notes after the results.", "values": {"unscreened_plasma_energy_of_free_electrons_eV": 4.35, "least_unscreened_plasma_energy_over_polarisations_eV": 3.82, "polarisation_of_plasmon_and_onset": "along c", "lowest_plasmon_eV": 12.54, "interband_onset_eV": null, "reflectance_percent": {"450 nm": 60, "550 nm": 63, "633 nm": 65, "650 nm": 65}, "permittivity_at_633_nm": {"ε1": -9.7, "ε2": 21}, "interband_ε2": {"0.5 eV": 50, "0.75 eV": 32, "1 eV": 33, "1.25 eV": 35, "1.5 eV": 32, "2 eV": 20, "3 eV": 10, "5 eV": 4.5}, "plasmonic_quality_−ε1/ε2_at_633_nm": 0.46, "colour_CIELAB": {"L*": 83, "a*": 1, "b*": 2, "C*": 3}, "sunlight_absorbed_by_an_opaque_piece_percent": 36, "daylight_through_a_10_nm_film_percent": 24, "width_of_hyperbolic_range_eV": 0.0, "absorption_of_a_small_sphere_in_water_um2_per_um3": {"400 to 700 nm": 18, "700 to 1350 nm": 4.4}, "mean_interband_ε2_from_800_to_2500_nm": 35}, "structure": {"cell": {"a": 3.638, "b": 17.719, "c": 3.937}, "sites": [["Tb", "4c", 0, 0.0868, 0.25], ["Mg", "4c", 0, 0.2966, 0.25], ["Ni", "4c", 0, 0.4577, 0.25]], "relaxed_in": "r²SCAN", "starting_structure": "a calculated one from the Materials Project"}, "ground_state": {"method": "r²SCAN", "program": "our DFT code", "energy_above_hull_meV_per_atom": 0, "magnetic_order_without_4f_moments": "none"}, "notes_on_the_results": {"notes": ["The free electrons' plasma energy is 4.35 eV (4.3 along a, 3.8 along b and 4.8 along c). The plasmon is given for light polarised along c, where the crystal conducts best. With the transitions between bands, the lowest plasmon lies at 12.54 eV, where that polarisation's ε₁ rises through zero and ε₂, with the free electrons' part, is 0.49.", "For light polarised along c, the ε₂ of the transitions between bands is already over 1 at 0.3 eV, the lowest energy that is looked at, so no onset is given. A clear window, in which it stays under 1 just above the plasmon, is looked for only where the plasmon lies under 5 eV.", "The absorption of a small sphere of it in water has no strong, clear peak between 0.5 and 5 eV, but rises to 122 μm² per μm³ by 5 eV. The sphere's plasmon needs ε₁ near −3.5 and a small ε₂.", "From 1.09 eV to 1.32 eV, ε₁ is negative for one polarisation and positive for another. But to count as hyperbolic it has to be larger in size than ε₂ in both, and no such range is 0.05 eV wide. Within that stretch it comes nearest at 1.27 eV, where ε is 2.4 + 38i along a, −1.3 + 35i along b and −2.1 + 35i along c.", "The remaining notes are on the crystal's structure and ground state.", "Learned potentials relaxed some other structures of this formula and put them higher, and DFT didn't calculate them, so one may still be lower."]}, "run_times": {"this_property": ["Our DFT code, r²SCAN single point with independent-particle optics (6 atoms, 480 k-points, 57 empty bands): 12 min on 4 vCPUs (AMD EPYC)."]}}